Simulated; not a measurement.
{"formula": "BaRu2O6", "space_group": "Pbam", "property": "effective masses", "method": {"name": "r²SCAN without spin–orbit coupling or phonons, as the bare bands' conductivity masses, averaged over each edge's carriers at 300 K", "program": "The DFT code and BoltzTraP2 26.3.1", "known_error": "We have no test on magnets or on bands as narrow as its electrons', whose masses depend strongly on the functional, and whose real carriers often hop as small polarons."}, "notes": ["A carrier's mass is the harmonic mean over directions.", "The distance to the next band is the least at one k-point, among the states within 0.1 eV of the edge.", "The moments are held in their order, which a real crystal may have lost at 300 K. Another order, even of nearly the same energy, can halve or double a heavy mass.", "The remaining notes are on the crystal's structure and ground state.", "r²SCAN can choose the wrong magnetic order, or give one to a crystal that really has none."], "caution": "Some of these results are doubtful; see the notes after them.", "structure": {"cell": {"a": 6.037, "b": 10.097, "c": 3.815}, "sites": [["Ba", "2a", 0, 0, 0], ["Ru", "4h", 0.0758, 0.3549, 0.5], ["O", "4g", 0.0846, 0.3519, 0], ["O", "4h", 0.1177, 0.7973, 0.5], ["O", "4h", 0.1935, 0.5357, 0.5]], "relaxed_in": "r²SCAN", "starting_structure": "a calculated one from the Open Quantum Materials Database"}, "values": {"electron_mass_mₑ": 3.1, "electron_masses_by_direction_mₑ": {"along c": 2.1, "along b": 2.6, "along a": 10}, "electron_density_of_states_mass_mₑ": 5.5, "effective_density_of_conduction_states_at_300_K_per_cm3": 3.2e+20, "distance_to_the_next_conduction_band_of_its_spin_eV": 0.0, "hole_mass_mₑ": 2.1, "hole_masses_by_direction_mₑ": {"along c": 1.6, "along a": 2.6, "along b": 2.6}, "hole_density_of_states_mass_mₑ": 3.3, "effective_density_of_valence_states_at_300_K_per_cm3": 1.5e+20, "distance_to_the_next_valence_band_of_its_spin_eV": 0.0}, "ground_state": {"method": "r²SCAN", "program": "dft", "energy_above_hull_meV_per_atom": 62, "magnetic_order": "antiferromagnetic"}, "notes_on_the_results": {"notes": ["The gap of these bands, 0.45 eV, is well under HSE06's, 1.68, but HSE06 can overstate the gaps of such compounds, so either may be the nearer.", "The real crystal may be a metal, without these band edges.", "The magnetic cell is twice as large as the crystal's primitive cell. That folds the bands, so the next band can be the same one, brought from another wavevector.", "The remaining notes are on the crystal's structure and ground state.", "The crystal lies 62 meV per atom above another structure of this formula, one built by analogy with a form of SrRu₂O₆, in space group P-31m.", "Without a U, the gap in r²SCAN of a compound with moments on an open d shell can be several times too narrow.", "The ground state leaves out spin–orbit coupling, which is strong on Ru, and can change or remove the moments, and with them the order and any gap."]}, "run_times": {"this_property": ["r²SCAN single point with band energies, 7 runs (36 atoms, 80 k-points, spin-polarised): from 31 s (bands at 1 k-point) to 2.3 min (bands at 320 k-points) on 16 vCPUs (AMD EPYC), summing to 11 min.", "BoltzTraP2, band interpolation and Boltzmann transport (36 atoms, 24 bands, 682 irreducible k-points): 22 s on 4 vCPUs (AMD EPYC).", "Together these used 2.9 vCPU-hours."]}}